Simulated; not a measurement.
{"formula": "LaTiCo", "space_group": "P4/nmm", "property": "magnetic ground state among collinear orders", "method": {"name": "r²SCAN", "program": "dft", "known_error": "On metals of V to Ni other than oxides and halides in our tests, it told rightly whether a magnet has a net moment or is an antiferromagnet in 82 of 96, made strong magnets' net moments 14% too large on average, and gave moments to 13 of 22 that have no magnetic order. Its competing phases and elements may have used any of our builds. Put on one zero, their energies agreed within 0.13 meV per atom in nine of ten, but about one magnetic run in fifty ended in another state."}, "notes": ["r²SCAN puts the magnetic metals Cr, Fe and Co too low in energy beside many of their compounds, so one that has been made can seem unstable, most of all where that element is among its competing phases."], "values": {"magnetic_order": "none", "kind_of_order_is_decided_in_this_method": true, "net_moment_μB_per_formula_unit": 0.0}, "structure": {"origin_choice": 2, "cell": {"a": 4.38, "c": 6.176}, "sites": [["La", "2c", 0.25, 0.25, 0.3844], ["Ti", "2a", 0.75, 0.25, 0], ["Co", "2c", 0.25, 0.25, 0.8155]], "relaxed_in": "r²SCAN", "starting_structure": "a calculated one from the Alexandria database"}, "ground_state": {"method": "r²SCAN", "program": "dft", "energy_above_hull_meV_per_atom": 172}, "notes_on_the_results": {"notes": ["No lower state came from starting with parallel or opposed spins."]}}